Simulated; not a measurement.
{"formula": "Ca2MgPt3Zn4", "space_group": "P-4m2", "property": "electric field gradients and quadrupole couplings", "method": {"name": "r²SCAN", "program": "dft", "known_error": "These runs use's own PAW data, which differ from the ground state's."}, "notes": ["The gradients are for atoms at rest. Vzz is the tensor's principal value of largest size. A coupling is the size of eQVzz/h, for the isotope's tabulated quadrupole moment Q (Stone, IAEA, INDC(NDS)-0833, 2021). A site's number counts its element's sites in the structure's order.", "Spin–orbit coupling is left out, which can move the gradients at and beside Pt. In our tests it moved some heavy elements' by next to nothing, and Bi's in Bi₂Se₃ by over half."], "caution": "Some of these results are doubtful; see the notes after them.", "structure": {"cell": {"a": 4.012, "c": 11.665}, "sites": [["Ca", "2g", 0, 0.5, 0.2673], ["Mg", "1a", 0, 0, 0], ["Pt", "1b", 0.5, 0.5, 0], ["Pt", "2g", 0, 0.5, 0.6383], ["Zn", "1c", 0.5, 0.5, 0.5], ["Zn", "1d", 0, 0, 0.5], ["Zn", "2g", 0, 0.5, 0.8526]], "relaxed_in": "r²SCAN", "starting_structure": "a calculated one from the Alexandria database"}, "values": {"sites": {"Ca": {"Vzz_1e21_V_per_m2": 2.43, "asymmetry": 0.15, "isotope": "43Ca", "quadrupole_coupling_size_MHz": 2.4, "highest_NQR_line_MHz": 0.513}, "Mg": {"Vzz_1e21_V_per_m2": 1.18, "asymmetry": 0.0, "isotope": "25Mg", "quadrupole_coupling_size_MHz": 5.67, "highest_NQR_line_MHz": 1.7}, "Pt1": {"Vzz_1e21_V_per_m2": -10.6, "asymmetry": 0.0, "Vzz_axis": "along c"}, "Pt2": {"Vzz_1e21_V_per_m2": -18.3, "asymmetry": 0.25, "Vzz_axis": "along c (towards a neighbouring Zn)"}, "Zn1": {"Vzz_1e21_V_per_m2": -0.81, "asymmetry": 0.0, "isotope": "67Zn", "quadrupole_coupling_size_MHz": 2.38, "highest_NQR_line_MHz": 0.713}, "Zn2": {"Vzz_1e21_V_per_m2": null}, "Zn3": {"Vzz_1e21_V_per_m2": 8.11, "asymmetry": 0.9, "isotope": "67Zn", "quadrupole_coupling_size_MHz": 23.9, "highest_NQR_line_MHz": 6.43}}}, "ground_state": {"method": "r²SCAN", "program": "dft", "energy_above_hull_meV_per_atom": 60, "magnetic_order": "none"}, "notes_on_the_results": {"notes": ["In 10²¹ V/m², Vzz comes out as −0.28 (asymmetry 0.00) at Zn2. That isn't given as a value, since it changes much with the k-points.", "By Löwdin's projections in the DFT code, Pt1's d orbitals hold 9.40 electrons, and dxy + dx²−y² − (dxz + dyz)/2 − dz² is +0.01, with z along the axis of Vzz; Pt2's d orbitals hold 9.35 electrons, and dxy + dx²−y² − (dxz + dyz)/2 − dz² is +0.03, with z along the axis of Vzz. These counts move charge from anions to cations, so they compare only between sites with like neighbours, and to about 0.03 electron. A positive imbalance makes Vzz more positive, but uneven p orbitals, which aren't counted, often outweigh it.", "The gradient at Pt1 and Pt2 is what is left of large parts that cancel.", "At Ca, Mg, Zn1 and Zn3, a coarser mesh of k-points may change the gradient by up to a quarter, or by 0.04 × 10²¹ V/m² where it is small.", "We haven't compared a gradient at Pt1 and Pt2 with measurement, so the known error doesn't cover it.", "Where the asymmetry is near 1, Vzz's sign and axis say little."]}, "run_times": {"this_property": ["r²SCAN single point with electric field gradients (10 atoms, 2,000 k-points): 1.9 min on 4 vCPUs (Intel Xeon).", "r²SCAN single point with electric field gradients on a coarser k-mesh as a check (10 atoms, 968 k-points): 97 s on 4 vCPUs (Intel Xeon).", "r²SCAN single point (10 atoms, 432 k-points): 37 s on 4 vCPUs (AMD EPYC).", "Together these used 17 vCPU-minutes."]}}